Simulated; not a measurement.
{"material": "amorphous Sn₄₁Zn₃₄Ga₂₅ oxide", "nominal_atomic_percent": {"Ga": 9.86, "O": 60.55, "Sn": 16.17, "Zn": 13.41}, "how_its_cells_were_made": "The learned potential PET-MAD-S 1.6 cooled 6 melts of about 100 atoms (starting temperature 3300 to 3800 K) at 73 to 220 K/ps, with its pressure corrected to DFT's, to 45% of their starting temperature, and then to 300 K in a few ps. VASP, in r²SCAN+rVV10 without spin, then relaxed each glass's atoms and volume at 0 K. Springs kept the hot anions from pairing. So fast a quench leaves more disorder than a real glass has, and the composition may really crystallise or unmix.", "cell": "Number 2 of 6. One cell's values scatter about the glass's.", "atoms_in_the_cell": {"Ga": 10, "O": 61, "Sn": 16, "Zn": 14}, "structure": {"method": "A learned potential's quench, last relaxed in r²SCAN+rVV10 by our DFT code.", "cubic_cell_side_angstrom": 10.693, "positions_angstrom": {"Ga": [[9.31, 8.43, 4.12], [3.75, 5.19, 4.05], [10.41, 4.26, 4.44], [8.59, 6.32, 6.82], [2.13, 8.18, 0.01], [1.21, 5.53, 1.78], [4.1, 2.88, 6.79], [7.29, 8.48, 1.54], [8.56, 9.09, 8.85], [3.85, 1.31, 3.97]], "O": [[8.98, 10.2, 4.48], [3.02, 2.24, 10.41], [3.02, 6.96, 4.33], [3.61, 6.97, 0.11], [3.42, 3.16, 3.64], [1.04, 9.68, 10.03], [0.14, 5.78, 3.26], [2.96, 5.19, 2.25], [0.07, 0.22, 2.23], [5.29, 8.75, 1.98], [2.54, 9.05, 1.65], [8.43, 9.34, 0.05], [1.2, 3.79, 0.92], [1.53, 8.4, 6.24], [2.03, 10.63, 7.49], [6.79, 6.39, 5.79], [1.12, 5.06, 5.44], [6.77, 0.91, 5.95], [8.65, 4.65, 5.15], [4.05, 4.78, 5.9], [10.0, 5.44, 7.71], [8.07, 7.53, 3.06], [4.97, 3.42, 1.18], [5.51, 0.81, 0.34], [6.7, 7.08, 0.47], [6.99, 2.55, 9.8], [1.05, 0.5, 4.68], [10.04, 7.83, 8.92], [10.35, 3.09, 2.98], [2.35, 3.13, 7.3], [7.35, 5.41, 8.16], [3.03, 0.97, 2.21], [9.44, 1.17, 10.33], [8.11, 1.9, 4.04], [5.57, 1.23, 3.27], [1.54, 4.98, 9.13], [4.55, 4.35, 8.85], [6.25, 3.84, 4.33], [8.55, 2.78, 7.44], [6.16, 9.01, 4.65], [3.42, 9.94, 4.15], [9.42, 4.58, 10.39], [7.96, 2.16, 1.53], [7.48, 10.26, 2.13], [5.3, 6.18, 3.28], [10.52, 2.51, 5.52], [9.66, 7.27, 5.53], [4.79, 9.45, 7.14], [5.03, 6.87, 8.21], [7.49, 0.08, 8.77], [7.63, 7.94, 7.77], [0.44, 1.94, 8.34], [3.48, 1.43, 5.75], [0.42, 8.45, 3.58], [3.71, 9.74, 10.03], [0.77, 6.83, 0.53], [2.21, 7.7, 8.79], [4.5, 1.54, 8.28], [9.81, 10.08, 7.71], [5.95, 3.31, 6.92], [7.67, 4.67, 2.23]], "Sn": [[1.63, 9.99, 3.14], [10.03, 1.29, 3.83], [2.96, 3.13, 1.68], [5.03, 2.66, 9.89], [10.54, 6.01, 9.59], [7.02, 0.02, 4.11], [1.06, 6.98, 4.86], [0.83, 8.99, 8.06], [1.39, 1.61, 6.45], [6.49, 3.0, 2.52], [7.23, 5.74, 3.86], [9.27, 1.21, 8.35], [7.53, 0.7, 0.24], [7.5, 2.85, 5.73], [5.55, 5.28, 7.15], [4.22, 10.22, 1.2]], "Zn": [[2.91, 0.58, 9.14], [9.28, 3.69, 1.43], [4.05, 8.45, 8.63], [4.94, 6.68, 1.39], [5.88, 0.35, 7.57], [6.7, 6.89, 9.33], [4.55, 8.19, 3.81], [1.12, 4.66, 7.25], [3.34, 5.78, 9.37], [6.26, 8.34, 6.44], [3.17, 9.67, 6.07], [8.13, 3.93, 9.09], [1.31, 3.09, 9.69], [10.34, 10.3, 0.45]]}}, "density": {"method": "The volume that VASP's r²SCAN+rVV10 gave after the learned potential's quench.", "known_error": "It was 4% from the measured density (root mean square) in 45 oxide glasses and dense films.", "g_per_cm3": 6.1}, "thermal_conductivity": {"method": "Calculated by the harmonic theory of Allen and Feldman, in r²SCAN+rVV10 without spin, by our plane-wave PAW DFT code. That relaxed the cell's atoms again at its volume, to 0.003 eV/Å, and found its force constants by perturbation theory, at 500 eV and Γ. They were interpolated to 4×4×4 wavevectors, with the long-ranged forces of the Born charges. A mode's diffusivity sums its couplings to the others by the heat flux, and we gave that sum's delta function a Gaussian's standard deviation of 1 meV, which is four spacings of the lower half of the modes. The modes have Bose–Einstein statistics, and the structure is frozen at every temperature. Anharmonicity, the long free paths of sound waves, any electrons' heat and a film's interfaces are left out.", "known_error": "It usually reads low, and it failed its check on films. For about 55 bulk oxide glasses at room temperature, it gave a median 0.8 of the measured value, and 0.65 to 1.1 for eight in ten. About a quarter of those were measured as diffusivities, which we multiplied by our own heat capacities. For 19 oxide and nitride films the median was 0.8 too, but that range was 0.5 to 1.6, and it predicted the changes between one laboratory's films no better than assuming none. In–Zn and In–Ga–Zn oxides read 0.45 to 0.75, and no oxide of Hf or Zr could be checked. Other temperatures are nearly unchecked, and the cold values can be much lower still, as Si₃N₄'s was at 100 K.", "at_300_k_w_per_m_k": 0.856, "along_x_y_and_z_at_300_k_w_per_m_k": [0.824, 0.844, 0.902], "by_temperature_w_per_m_k": {"100 K": 0.458, "150 K": 0.616, "200 K": 0.726, "250 K": 0.803, "300 K": 0.856, "400 K": 0.923, "500 K": 0.959, "600 K": 0.98}}, "dielectric_response": {"method": "Perturbation theory in r²SCAN+rVV10 by our DFT code, on a shifted 2×2×2 mesh, with the ions' part from the harmonic modes at Γ. One soft mode can dominate that part in a cell.", "known_error": "These weren't themselves checked against measurements. In 356 oxide cells both constants were a median 2% above those of a method in VASP, whose static constant erred by about 25% against measured oxides. That one was 1.6 to 1.8 times too high for five of nine films with much La or Zr, and only 0.4 to 0.6 of the four highest measured constants, those of Nb₂O₅, SrTa₂O₆, LaLuO₃ and a bismuth borate.", "electronic_dielectric_constant": 4.14, "static_dielectric_constant": 13.6, "mean_born_charges_e": {"Ga": 3.08, "O": -2.05, "Sn": 3.98, "Zn": 2.19}}, "notes_on_the_results": {"remarks": ["1 of the 6 melts showed Bragg peaks at first, and ended amorphous only when cooled again, faster."]}, "run_times": ["r²SCAN+rVV10 relaxation, perturbation theory with a field and Allen–Feldman sums in our DFT code (101 atoms): 781 s on 16 vCPUs (AMD EPYC)."]}